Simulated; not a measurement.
{"formula": "Nd3NiAlS7", "space_group": "P6_3", "property": "dielectric response", "method": {"name": "r²SCAN finite displacements for the vibrations and the Born charges, by forces and Berry phases, and HSE06 perturbation theory for the electronic permittivity, at 0 K, in its magnetic order", "program": "our DFT code", "known_error": "In our tests of this method on magnetic insulators in which HSE06 gave a value, most of them with a U, the electronic permittivity was typically 5% from the measured one (12 crystals, whose mean errors reached 10%), and the static one typically 7% (15, many measured at room temperature, whose mean errors reached 21%), but no tested crystal had 4f in the core."}, "notes": ["The indices and the reflectance, at normal incidence, hold well below the gap and above the vibrations, and the polarisability is by Clausius and Mossotti's relation. A single permittivity is a mean over directions, and the single index and the reflectance follow from the mean electronic permittivity. The principal indices are listed lowest first, and the birefringence is their spread.", "Tensors have x along a and y in the plane of a and b, and a Born tensor is that of the atom at its site's listed position, with a row for each direction of the field. An element's sites are numbered in the structure's order.", "The listed frequencies are harmonic, at Γ and transverse, with each degenerate set given once. Stability away from Γ wasn't calculated.", "The static permittivity is for a cell that keeps its shape, so it leaves out any part from a piezoelectric strain.", "The remaining notes are on the crystal's structure and ground state.", "Nd is calculated as trivalent, with its 4f electrons held in the core, so their moment and levels are left out. Its PAW file is pslibrary's, regenerated with an added f projector that was set by agreement with VASP.", "r²SCAN can choose the wrong magnetic order, or give one to a crystal that really has none."], "caution": "Some of these results are doubtful; see the notes after them.", "structure": {"cell": {"a": 9.877, "c": 6.203}, "sites": [["Nd", "6c", 0.1538, 0.3759, 0], ["Ni", "2a", 0, 0, 0.3219], ["Al", "2b", "1/3", "2/3", 0.4237], ["S", "2b", "1/3", "2/3", 0.7821], ["S", "6c", 0.0952, 0.2264, 0.5834], ["S", "6c", 0.0943, 0.5709, 0.2787]], "relaxed_in": "r²SCAN", "starting_structure": "a calculated one from the Materials Project"}, "values": {"static_permittivity": 14.6, "electronic_permittivity": 6.34, "ionic_permittivity": 8.3, "refractive_index": 2.52, "principal_refractive_indices": [2.51, 2.51, 2.531], "birefringence": 0.021, "reflectance_below_the_gap": 0.186, "electronic_polarisability_Å3_per_formula_unit": 40.0, "static_permittivity_tensor": [[14.5, 0, 0], [0, 14.5, 0], [0, 0, 14.9]], "electronic_permittivity_tensor": [[6.3, 0, 0], [0, 6.3, 0], [0, 0, 6.41]], "born_charges_e": [{"site": "Nd", "mean": 4.16, "tensor": [[3.48, -0.2, 0.17], [-0.11, 5.25, 0.56], [0.2, 0.04, 3.74]]}, {"site": "Ni", "mean": 1.47, "tensor": [[1.01, -0.02, 0], [0.02, 1.01, 0], [0, 0, 2.39]]}, {"site": "Al", "mean": 2.58, "tensor": [[2.36, 0.05, 0], [-0.05, 2.36, 0], [0, 0, 3.01]]}, {"site": "S1", "mean": -2.41, "tensor": [[-2.27, 0.01, 0], [-0.01, -2.27, 0], [0, 0, -2.68]]}, {"site": "S2", "mean": -2.34, "tensor": [[-2.43, -0.04, 0.11], [-0.14, -1.98, -0.5], [0.01, -0.27, -2.62]]}, {"site": "S3", "mean": -2.36, "tensor": [[-2.56, 0.29, 0.22], [0.32, -2.5, -0.14], [0.33, -0.1, -2.02]]}], "infrared_active_frequencies_cm-1": [47, 80, 90, 101, 121, 145, 166, 167, 184, 191, 198, 206, 221, 238, 240, 265, 270, 279, 297, 359, 434, 474], "permittivity_that_each_adds": [0.04, 0.09, 0.12, 0.37, 0.18, 1.97, 0.67, 0.1, 1.5, 0.14, 0.01, 1.42, 0.21, 0.04, 0.01, 0.05, 0.74, 0.16, 0.07, 0.01, 0.26, 0.15], "other_optical_frequencies_cm-1": [73, 76, 89, 94, 105, 134, 134, 148, 156, 182, 185, 201, 207, 228, 236, 239, 256, 263, 271, 292, 295, 360, 449, 479], "highest_polar_longitudinal_frequency_cm-1": 495}, "ground_state": {"method": "r²SCAN", "program": "our DFT code", "energy_above_hull_meV_per_atom": 0, "magnetic_order_without_4f_moments": "antiferromagnetic"}, "notes_on_the_results": {"notes": ["Perturbation theory here doesn't take r²SCAN with spin, so the electronic permittivity is HSE06's, on the same structure. The field's k-mesh was a little too coarse. So HSE06's response is corrected by half of the change that PBEsol+U shows from that mesh to a converged one, since HSE06's electronic permittivity changed by about that share in our tests. Uncorrected, the mean electronic permittivity is 6.24.", "Of the 8.30 that the ions add to the mean permittivity, 1.97 comes from the vibration at 145 cm⁻¹ (kinetic energy 48% S, 31% Nd and 21% Al), 1.50 from that at 184 cm⁻¹ (63% S, 18% Nd and 18% Ni) and 1.42 from that at 206 cm⁻¹ (72% S and 21% Ni). The lowest vibration that adds 0.1 or more is at 90 cm⁻¹ (65% Ni, 22% S and 12% Nd), and adds 0.12. The polar vibrations' mean frequency, weighted by what each adds and taken over inverse squares, is 165 cm⁻¹. That leaves out those under 80 cm⁻¹, which together add only 0.04.", "The lowest optical vibration's kinetic energy is 86% Nd and 13% S, and the highest one's 62% Al and 38% S.", "For comparison, the crystal was relaxed again and calculated wholly in PBEsol, with a U of 6.2 eV on Ni. Its volume there is 3.5% smaller. Its gap on the k-mesh is then 1.76 eV. That gives a mean electronic permittivity of 7.76 and a static one of 16.0, with the lowest vibration at 47 cm⁻¹. That relaxation, and any run in PBEsol with phonons or Berry phases, count in this record's times, but not in its values.", "The remaining notes are on the crystal's structure and ground state.", "Without a U, the gap in r²SCAN of a compound with moments on an open d shell can be several times too narrow."]}, "run_times": {"this_property": ["Our DFT code, r²SCAN finite-difference Γ-point phonons with their ground state (24 atoms, 45 k-points, spin-polarised): 34 min on 16 vCPUs (Intel Xeon).", "Our DFT code, r²SCAN single point with Berry-phase polarisation, 25 runs (24 atoms, 45 k-points, spin-polarised): 26 to 63 s each on 16 vCPUs, summing to 17 min.", "Our DFT code, HSE06 single point (24 atoms, 12 k-points, spin-polarised): 4.0 min on 16 vCPUs (AMD EPYC).", "Our DFT code, HSE06 DFPT permittivity and Born charges with their ground state (24 atoms, 12 k-points, spin-polarised): 21 min on 32 vCPUs (AMD EPYC).", "Our DFT code, PBEsol+U single point (24 atoms, 36 k-points, spin-polarised): 98 s on 4 vCPUs (AMD EPYC).", "Our DFT code, PBEsol+U single point, 2 runs (24 atoms, 96 k-points, spin-polarised): 43 to 58 s each on 16 vCPUs (AMD EPYC).", "Our DFT code, PBEsol+U single point with band energies, 4 runs (24 atoms, 96 k-points, spin-polarised): from 68 s (bands at 41 k-points) to 1.7 min (bands at 59 k-points) on 16 vCPUs (AMD EPYC), summing to 5.2 min.", "Our DFT code, PBEsol+U DFPT permittivity and Born charges with their ground state, 2 runs (24 atoms, spin-polarised): 1.7 min (12 k-points) and 18 min (45 k-points, 96-point k-mesh for the field's response in a reduced basis) on 16 vCPUs.", "Our DFT code, PBEsol+U relaxation (24 atoms, 36 k-points, spin-polarised, 7 steps): 2.4 min on 16 vCPUs (AMD EPYC).", "Our DFT code, PBEsol+U DFPT Γ-point phonons, permittivity and Born charges with their ground state (24 atoms, 45 k-points, 96-point k-mesh for the field's response in a reduced basis, spin-polarised): 57 min on 16 vCPUs (AMD EPYC).", "Together these used 49 vCPU-hours."]}}